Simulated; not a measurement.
{"formula": "ZrTi4Fe5", "space_group": "P4/mmm", "property": "electric field gradients and quadrupole couplings", "method": {"name": "r²SCAN", "program": "dft", "known_error": "In our tests on 74 crystals, none a known magnet or with a U, 83 quadrupole couplings lay typically 10% from the measured ones, but small ones can be far off, and in four salts with nearly degenerate d orbitals Fe's Mössbauer splittings were mostly 1.6 to 3 times too large."}, "notes": ["The gradients are for atoms at rest. Vzz is the tensor's principal value of largest size. A coupling is the size of eQVzz/h, for the isotope's tabulated quadrupole moment Q (Stone, IAEA, INDC(NDS)-0833, 2021). A site's number counts its element's sites in the structure's order.", "At Zr, Fe1, Fe2 and Fe3, a coarser mesh of k-points may change the gradient by up to a quarter, or by 0.04 × 10²¹ V/m² where it is small.", "The gradients are those of the magnetic state, whose order, uneven filling of the orbitals or slight distortion can give a site a gradient or an asymmetry that the structure's symmetry forbids. Where it makes a site's atoms differ, the largest is given. An NQR line leaves out the hyperfine field of that order, which would split it.", "The remaining notes are on the crystal's structure and ground state.", "r²SCAN puts the magnetic metals Cr, Fe and Co too low in energy beside many of their compounds, so one that has been made can seem unstable, most of all where that element is among its competing phases.", "r²SCAN can give a metal moments that are too large, or that the real one lacks, and can choose the wrong order."], "caution": "Some of these results are doubtful; see the notes after them.", "values": {"sites": {"Zr": {"Vzz_1e21_V_per_m2": -5.36, "asymmetry": 0.0, "isotope": "91Zr", "quadrupole_coupling_size_MHz": 22.8, "highest_NQR_line_MHz": 6.84}, "Ti1": {"Vzz_1e21_V_per_m2": 0.07, "asymmetry": 0.0, "Vzz_axis": "along c", "isotope": "49Ti", "quadrupole_coupling_size_MHz": 0.392, "highest_NQR_line_MHz": 0.084}, "Ti2": {"Vzz_1e21_V_per_m2": 0.32, "asymmetry": 0.0, "Vzz_axis": "along c", "isotope": "49Ti", "quadrupole_coupling_size_MHz": 1.89, "highest_NQR_line_MHz": 0.405}, "Fe1": {"Vzz_1e21_V_per_m2": -0.53, "asymmetry": 0.0}, "Fe2": {"Vzz_1e21_V_per_m2": 0.86, "asymmetry": 0.0}, "Fe3": {"Vzz_1e21_V_per_m2": -0.54, "asymmetry": 0.0}}}, "structure": {"cell": {"a": 3.042, "c": 15.31}, "sites": [["Zr", "1a", 0, 0, 0], ["Ti", "2g", 0, 0, 0.2075], ["Ti", "2g", 0, 0, 0.4029], ["Fe", "1d", 0.5, 0.5, 0.5], ["Fe", "2h", 0.5, 0.5, 0.1136], ["Fe", "2h", 0.5, 0.5, 0.3065]], "relaxed_in": "r²SCAN", "starting_structure": "a calculated one from the Alexandria database"}, "ground_state": {"method": "r²SCAN", "program": "dft", "energy_above_hull_meV_per_atom": 59, "magnetic_order": "ferrimagnetic"}, "notes_on_the_results": {"notes": ["At Ti1, a coarser mesh of k-points changes the gradient by 14%."]}, "run_times": {"this_property": ["r²SCAN single point with electric field gradients, 2 runs (10 atoms, spin-polarised): 59 s (1,350 k-points) and 82 s (2,888 k-points) on 16 vCPUs (AMD EPYC)."]}}